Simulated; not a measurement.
{"material": "amorphous Sn₅₂In₃₈Si₁₀ oxide", "nominal_atomic_percent": {"In": 13.52, "O": 64.41, "Si": 3.56, "Sn": 18.51}, "how_its_cells_were_made": "The learned potential PET-MAD-S 1.6 cooled 6 melts of about 103 atoms (starting temperature 3300 to 3800 K) at 73 to 84 K/ps, with its pressure corrected to DFT's, to 45% of their starting temperature, and then to 300 K in a few ps. VASP, in r²SCAN+rVV10 without spin, then relaxed each glass's atoms and volume at 0 K. Springs kept the hot anions from pairing. So fast a quench leaves more disorder than a real glass has, and the composition may really crystallise or unmix.", "cells": 6, "density": {"method": "The volume that VASP's r²SCAN+rVV10 gave after the learned potential's quench.", "known_error": "It was 4% from the measured density (root mean square) in 45 oxide glasses and dense films.", "g_per_cm3": 6.3}, "thermal_conductivity": {"method": "Calculated by the harmonic theory of Allen and Feldman, in r²SCAN+rVV10 without spin, by our plane-wave PAW DFT code. That relaxed each cell's atoms again at its volume, to 0.003 eV/Å, and found its force constants by perturbation theory, at 500 eV and Γ. They were interpolated to 4×4×4 wavevectors, with the long-ranged forces of the Born charges. A mode's diffusivity sums its couplings to the others by the heat flux, and we gave that sum's delta function a Gaussian's standard deviation of 1 to 1.1 meV, which is four spacings of the lower half of the modes. The modes have Bose–Einstein statistics, and the structure is frozen at every temperature. Anharmonicity, the long free paths of sound waves, any electrons' heat and a film's interfaces are left out.", "known_error": "It usually reads low, and it failed its check on films. For about 55 bulk oxide glasses at room temperature, it gave a median 0.8 of the measured value, and 0.65 to 1.1 for eight in ten. About a quarter of those were measured as diffusivities, which we multiplied by our own heat capacities. For 19 oxide and nitride films the median was 0.8 too, but that range was 0.5 to 1.6, and it predicted the changes between one laboratory's films no better than assuming none. In–Zn and In–Ga–Zn oxides read 0.45 to 0.75, and no oxide of Hf or Zr could be checked. Other temperatures are nearly unchecked, and the cold values can be much lower still, as Si₃N₄'s was at 100 K.", "numerical_tests": "In tests on three to fourteen oxide cells each, other k-points, a higher cutoff or HSE06 moved the value at 300 K by under 2%. Twice the atoms moved Al₂O₃'s by 2%, and SiO₂'s by −1 ± 8%. VASP's force constants, with our own sum, agreed within 3% in two cells.", "cautions": ["Some of these results are doubtful; see the notes after them."], "at_300_k_w_per_m_k": 0.735, "its_standard_error_over_the_cells": 0.01, "by_cell_at_300_k_w_per_m_k": {"1": 0.743, "2": 0.687, "3": 0.742, "4": 0.756, "5": 0.753, "6": 0.729}, "thermal_diffusivity_at_300_k_mm2_per_s": 0.305, "by_temperature_w_per_m_k": {"100 K": 0.407, "150 K": 0.538, "200 K": 0.628, "250 K": 0.691, "300 K": 0.735, "400 K": 0.789, "500 K": 0.819, "600 K": 0.836}, "notes_on_the_results": {"cautions": ["In cell 1, the Bragg reflections are near or over our limit for a glass, so there may be some crystalline order."]}}, "minimum_thermal_conductivity": {"method": "Cahill and Pohl's formula, for comparison, with the speeds of sound from Voigt's averages of VASP's r²SCAN+rVV10 elastic constants. For those a learned potential proposed how the ions follow a strain.", "known_error": "For about 75 oxides and nitrides, the value at 300 K was a median 1.0 times the measured one, and 0.7 to 1.6 for eight in ten. Such cells' Young's moduli average about a fifth under the measured ones, so the speeds are probably a tenth low.", "longitudinal_and_transverse_speeds_km_per_s": [5.09, 2.6], "at_300_k_w_per_m_k": 0.93, "at_high_temperature_w_per_m_k": 1.0}, "thermodynamics": {"method": "Our harmonic sums over the same r²SCAN+rVV10 modes of our DFT code, at constant volume.", "known_error": "They weren't checked against measurements. They leave out anharmonicity, expansion, the glass transition and the configurational entropy.", "heat_capacity_j_per_g_k": {"100 K": 0.163, "150 K": 0.241, "200 K": 0.302, "250 K": 0.348, "300 K": 0.382, "400 K": 0.427, "500 K": 0.453, "600 K": 0.469}, "vibrational_entropy_at_300_k_j_per_k_and_mole_of_atoms": 20.0, "zero_point_energy_mev_per_atom": 69.7}, "vibrations": {"method": "Our sums over the same harmonic r²SCAN+rVV10 modes and Allen–Feldman diffusivities of our DFT code, with the cells pooled. A participation ratio is 1 where all atoms share a mode's energy equally.", "known_error": "They weren't checked against measurements. In four cells of various glasses, VASP's wavenumbers agreed within about 5 cm⁻¹ (root mean square). So small a cell describes the lowest band poorly, and overstates a localised mode's participation ratio.", "columns": ["per cent of the modes", "their mean diffusivity in mm²/s", "per cent of the conductivity at 300 K", "their mean participation ratio at Γ", "per cent of the infrared intensity at Γ, by the Born charges of every cell"], "by_wavenumber_per_cm": {"0 to 100": [9.4, 0.552, 22.6, 0.24, 1.1], "100 to 200": [19.8, 0.394, 32.7, 0.33, 6.3], "200 to 300": [16.5, 0.264, 17.1, 0.37, 12.4], "300 to 400": [11.6, 0.199, 8.1, 0.29, 15.3], "400 to 500": [12.1, 0.228, 8.3, 0.27, 22.1], "500 to 600": [12.2, 0.23, 7.1, 0.26, 17.2], "600 to 700": [9.0, 0.18, 3.4, 0.17, 8.8], "700 to 800": [4.8, 0.068, 0.6, 0.07, 4.2], "800 to 900": [1.9, 0.026, 0.1, 0.04, 3.7], "900 to 1000": [2.0, 0.053, 0.1, 0.04, 6.3], "1000 to 1100": [0.7, 0.055, 0.0, 0.03, 2.5]}}, "dielectric_response": {"method": "Perturbation theory in r²SCAN+rVV10 by our DFT code, on a shifted 2×2×2 mesh, with the ions' part from the harmonic modes at Γ. One soft mode can dominate that part in a cell, so these are medians over every cell.", "known_error": "These weren't themselves checked against measurements. In 356 oxide cells both constants were a median 2% above those of a method in VASP, whose static constant erred by about 25% against measured oxides. That one was 1.6 to 1.8 times too high for five of nine films with much La or Zr, and only 0.4 to 0.6 of the four highest measured constants, those of Nb₂O₅, SrTa₂O₆, LaLuO₃ and a bismuth borate.", "electronic_dielectric_constant": 4.13, "static_dielectric_constant": 14.0, "mean_born_charges_e": {"In": 3.37, "O": -2.05, "Si": 3.37, "Sn": 4.05}}, "run_times": ["r²SCAN+rVV10 relaxation, perturbation theory with a field and Allen–Feldman sums in our DFT code, 6 runs (101 to 104 atoms): 622 to 777 s each on 16 vCPUs (AMD EPYC)."]}